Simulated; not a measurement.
{"formula": "Ba2NiO4", "space_group": "I4/mmm", "property": "relaxed structure and formation energy", "method": {"name": "r²SCAN+U (U = 2.4 eV on Ni)", "program": "dft", "known_error": "On oxides and halides with a U in our tests, it missed measured formation enthalpies by 0.03 eV per atom and volumes by 1% on average. Its competing phases and elements may have used any of our builds. Put on one zero, their energies agreed within 0.13 meV per atom in nine of ten, but about one magnetic run in fifty ended in another state."}, "notes": ["A learned potential took the relaxation's first steps, and DFT finished it. No distortion of lower symmetry was looked for, except any that an order of spins or orbitals brings, so the crystal may be unstable against one.", "The hull is built from a list of measured and predicted phases of these elements, in the same method. Most of those were relaxed by a learned potential and then loosely by DFT, which in a few left the potential's cell as it was.", "The energies of the metals with a U, and of O₂, F₂ and Cl₂, each have a shift that is fitted to measured formation enthalpies.", "The states at the Fermi level are averaged over about 0.1 eV.", "A label such as O1 counts that element's sites, in the structure's order.", "The formation energy is relative to bcc Ba, Ni's fitted energy and O₂'s fitted energy.", "r²SCAN+U can choose the wrong magnetic order, or give one to a crystal that really has none."], "caution": "Some of these results are doubtful; see the notes after them.", "values": {"formation_energy_eV_per_atom": -2.085, "energy_above_hull_meV_per_atom": 64, "band_gap_eV": 0.0, "states_at_fermi_level_per_eV_per_atom": 0.48, "unenhanced_sommerfeld_coefficient_mJ_per_K2_per_mol_of_atoms": 1.13, "density_g_per_cm3": 6.38, "volume_Å3_per_atom": 14.78, "magnetic_order": "ferrimagnetic", "kind_of_order_is_decided_in_this_method": true, "net_moment_μB_per_formula_unit": 0.0, "dimensions_of_bonding": 3, "is_polar": false, "nearest_neighbours_Å": {"Ni–O": 1.92, "Ba–O": 2.71}, "neighbours": {"Ba": "9 O (4 at 2.71, 1 at 2.74 and 4 at 2.82 Å)", "Ni": "6 O (2 at 1.92 and 4 at 1.99 Å) [NiO₆ octahedron]", "O1": "2 Ni at 1.99 Å (180° apart) and 4 Ba at 2.71 Å", "O2": "1 Ni at 1.92 Å and 5 Ba (1 at 2.74 and 4 at 2.82 Å)"}, "shortest_distances_of_other_pairs_Å": {"Ba–Ni": 3.37, "Ba–Ba": 3.68, "Ni–Ni": 3.99}, "lowest_mixture_of_other_formulas": [{"formula": "BaNiO3", "space_group": "P6_3/mmc", "share_of_atoms": 0.714, "formation_energy_eV_per_atom": -1.875, "structure_is_from": "the Materials Project"}, {"formula": "BaO", "space_group": "Fm-3m", "share_of_atoms": 0.286, "formation_energy_eV_per_atom": -2.833, "structure_is_from": "the Materials Project"}], "energy_above_that_mixture_meV_per_atom": 64}, "structure": {"cell": {"a": 3.988, "c": 13.015}, "sites": [["Ba", "4e", 0, 0, 0.3586], ["Ni", "2a", 0, 0, 0], ["O", "4c", 0, 0.5, 0], ["O", "4e", 0, 0, 0.1478]], "relaxed_in": "r²SCAN+U (U = 2.4 eV on Ni)", "before_relaxation": {"source": "a calculated one from the Alexandria database", "space_group": "I4/mmm", "cell": {"a": 4.061, "c": 13.157}, "sites": [["Ba", "4e", 0, 0, 0.3595], ["Ni", "2a", 0, 0, 0], ["O", "4c", 0, 0.5, 0], ["O", "4e", 0, 0, 0.1496]]}}, "notes_on_the_results": {"notes": ["Through its 9 O, Ba shares faces with 5 Ba and 4 Ni, edges with 4 Ba, and corners with 8 Ba and 1 Ni. Through its 6 O, Ni shares faces with 8 Ba, and corners with 2 Ba and 4 Ni (Ni–O–Ni 180°).", "Another structure of this formula, one built by analogy with a form of Ba₂CoO₄, in space group P2_1/c, lies 29 meV per atom above the crystal.", "The relaxed crystal is itself among the listed phases, one built by analogy.", "Occupations of the d shells' natural orbitals, out of 1 for each spin, with U = 2.4 eV on Ni: Ni, majority 1.00 × 3, 0.86, 0.75 and minority 1.00 × 3, 0.32, 0.21.", "The electrons with a U may settle in several states, and this is the lowest that a search found in this cell.", "The crystal comes out as a metal with its U, which suits insulators: a U favours moments, and an order of charges or orbitals that would open a gap can be missed."]}, "run_times": {"relaxation_and_ground_state": ["The learned potential PET-OMat, first guess at the structure, which DFT may not use (7 atoms): 9 s on 4 vCPUs (AMD EPYC).", "r²SCAN+U single point, 21 runs: from 5 s (7 atoms, 243 k-points, light settings) to 28 s (7 atoms, 1,024 k-points, spin-polarised) on 4 vCPUs, summing to 3.5 min.", "r²SCAN+U single point, 6 runs (spin-polarised): from 10 s (14 atoms, 144 k-points, light settings) to 42 s (14 atoms, 128 k-points, light settings) on 16 vCPUs (AMD EPYC), summing to 1.9 min.", "r²SCAN+U search for the lowest filling of the orbitals, 3 runs (7 atoms, 32 k-points, spin-polarised, light settings): 5 to 13 s each on 4 vCPUs, summing to 28 s.", "r²SCAN+U relaxation (7 atoms, 400 k-points, spin-polarised, 5 steps): 8 s on 16 vCPUs (AMD EPYC).", "r²SCAN+U single point with band energies (7 atoms, 1,024 k-points, bands at 184 k-points, spin-polarised): 20 s on 16 vCPUs (AMD EPYC).", "r²SCAN+U single point with band energies, 2 runs (7 atoms, 1,024 k-points, spin-polarised): 15 s (bands at 11 k-points) and 31 s (bands at 21 k-points) on 4 vCPUs.", "Together these used 58 vCPU-minutes."]}}